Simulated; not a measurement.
{"formula": "Na3Mg2MoO6", "space_group": "C2/m", "property": "electric field gradients and quadrupole couplings", "method": {"name": "r²SCAN+U (U = 2.7 eV on Mo)", "program": "dft", "known_error": "In our tests on 74 crystals, none a known magnet or with a U, 83 quadrupole couplings lay typically 10% from the measured ones, but small ones can be far off, and in four salts with nearly degenerate d orbitals Fe's Mössbauer splittings were mostly 1.6 to 3 times too large."}, "notes": ["The gradients are for atoms at rest. Vzz is the tensor's principal value of largest size. A coupling is the size of eQVzz/h, for the isotope's tabulated quadrupole moment Q (Stone, IAEA, INDC(NDS)-0833, 2021). A site's number counts its element's sites in the structure's order.", "The gradients are those of the magnetic state, whose order, uneven filling of the orbitals or slight distortion can give a site a gradient or an asymmetry that the structure's symmetry forbids. Where it makes a site's atoms differ, the largest is given. An NQR line leaves out the hyperfine field of that order, which would split it.", "The remaining notes are on the crystal's structure and ground state.", "The gap in r²SCAN+U may be too narrow, but a U on Mo or W can also open a gap in a crystal that is really a metal.", "r²SCAN+U can choose the wrong magnetic order, or give one to a crystal that really has none.", "A U can give moments to a compound with one d electron that really has none, as it does the metal SrVO₃, and VO₂, whose ions really pair."], "caution": "Some of these results are doubtful; see the notes after them.", "values": {"sites": {"Na1": {"Vzz_1e21_V_per_m2": -1.37, "asymmetry": 0.9, "Vzz_axis": "at 40° to its shortest bond (to O)", "isotope": "23Na", "quadrupole_coupling_size_MHz": 3.45, "highest_NQR_line_MHz": 1.95}, "Na2": {"Vzz_1e21_V_per_m2": -1.19, "asymmetry": 0.08, "Vzz_axis": "along c", "isotope": "23Na", "quadrupole_coupling_size_MHz": 3.0, "highest_NQR_line_MHz": 1.5}, "Mg": {"Vzz_1e21_V_per_m2": 0.66, "asymmetry": 0.81, "isotope": "25Mg", "quadrupole_coupling_size_MHz": 3.19, "highest_NQR_line_MHz": 0.87}, "Mo": {"Vzz_1e21_V_per_m2": 6.89, "asymmetry": 0.33, "isotope": "95Mo", "quadrupole_coupling_size_MHz": 3.66, "highest_NQR_line_MHz": 1.08}, "O1": {"Vzz_1e21_V_per_m2": 0.23, "asymmetry": 0.28, "isotope": "17O", "quadrupole_coupling_size_MHz": 0.141, "highest_NQR_line_MHz": 0.042}, "O2": {"Vzz_1e21_V_per_m2": 3.06, "asymmetry": 0.92, "isotope": "17O", "quadrupole_coupling_size_MHz": 1.89, "highest_NQR_line_MHz": 0.507}}}, "structure": {"cell": {"a": 5.252, "b": 9.266, "c": 5.607, "beta": 108.03}, "sites": [["Na", "2a", 0, 0, 0], ["Na", "4g", 0, 0.3266, 0], ["Mg", "4h", 0, 0.1709, 0.5], ["Mo", "2d", 0, 0.5, 0.5], ["O", "4i", 0.2575, 0, 0.6977], ["O", "8j", 0.2291, 0.3397, 0.7053]], "relaxed_in": "r²SCAN+U (U = 2.7 eV on Mo)", "starting_structure": "a calculated one from the Alexandria database"}, "ground_state": {"method": "r²SCAN+U", "program": "dft", "energy_above_hull_meV_per_atom": 12, "magnetic_order": "antiferromagnetic"}, "notes_on_the_results": {"notes": ["Where the asymmetry is near 1, Vzz's sign and axis say little.", "The remaining notes are on the crystal's structure and ground state.", "The electrons with a U may settle in several states, and this is the lowest that a search found in this cell."]}, "run_times": {"this_property": ["r²SCAN+U single point with electric field gradients (24 atoms, 144 k-points, spin-polarised): 15 s on 16 vCPUs (Intel Xeon)."]}}